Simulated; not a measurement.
{"formula": "MgO", "crystal": "MgO", "space_group": "Fm-3m", "property": "how much a point defect lowers the lattice thermal conductivity", "of": {"defect": "Sr on Mg's site", "site": "4a (0, 0, 0)", "charge": 0, "unpaired_electrons": 0, "guest's_distance_from_that_site_in_r²SCAN_Å": 0.0, "masses_amu": {"Sr": 87.6, "Mg": 24.3}, "1e20_per_cm3_as_percent_of_the_atoms": 0.092}, "series": ["Defects on Mg's site in MgO, at a charge of 0, as scatterers of heat", "Sr on Mg's site in MgO, at each charge, as a scatterer of heat", "Sr on Mg's site in different crystals, at a charge of 0, as a scatterer of heat"], "method": {"programs": "VASP 6.6.1 for the forces, phono3py 4.13 for three-phonon scattering and the Boltzmann equation, FourPhonon 1.3 for four-phonon scattering, and our own scripts for the sum over the three lowest branches, isotope scattering (by Tamura's formula), relaxations, force constants and T-matrix", "steps": ["The defect's spin and starting structure were taken from a separate search of ours in VASP, among several structures. By that search's energies in r²SCAN, set against HSE06's band edges, this is its stable charge for Fermi levels from 0.56 to 6.54 eV above the valence-band top, in a gap of 6.54 eV.", "It was relaxed in r²SCAN in supercells of 64 and 216 sites, and from r²SCAN's structure in HSE06 and in PBEsol in 64, each at that method's own lattice constants. Since one k-point can distort a defect in the small supercell, r²SCAN relaxed it there with 4 symmetric ones, and the force that one alone then leaves was taken out of the other two methods' relaxations. Its distances and stretching constants are given for the large supercell in r²SCAN, and for the small one in the other two.", "In each of those, force constants were calculated for the guest and its first neighbours, and for any far-moved or spin-bearing atoms and their neighbours, by moves of ±0.02 Å, with symmetry used for equivalent atoms. In r²SCAN's small supercell that was done for the nearest 19 atoms, out to about the second neighbours, and every method takes the outer ones' part from there. HSE06 and PBEsol take the change from the small supercell to the large one from r²SCAN. Further out, to about 8 Å, the change in the force constants comes from the defect's strain and the pure crystal's third-order constants.", "Each phonon's rate of scattering is the T-matrix's, which holds to all orders for one defect in an endless crystal (after Mingo and others, 2010). It's averaged over the defect's orientations, multiplied by the concentration, and added to the phonon's other rates. A rate that is given for a frequency is a weighted mean over the phonons within about 12% of it, each scaled to it as the fourth power (or within about 20% and as the square, for the pure crystal's). So near a sharp resonance it can be far from the rate at that very frequency. Mass and bonds interfere, so their separate parts don't add up to the whole. A resonance here is a frequency at which one scattering channel's phase shift rises through an odd multiple of π/2, where that channel scatters as strongly as it can. It may be sharp or very broad, and is counted only if the shift goes on by at least 0.1π before it falls back. The shifts are found with the crystal's spectrum smoothed over about 0.2% of its highest frequency, so a resonance that needs a sharper feature of that spectrum, such as a flat band's edge, isn't counted. In 200 tests on coarser grids of frequencies and wavevectors, 96% gave the same result within 3%. In the others the lowest resonance moved by up to 60%, or was found on only one grid.", "The pure crystal was relaxed in each method, at 0 K and with no thermal expansion. HSE06's was relaxed in r²SCAN with the hybrid's change in the forces and stress added, as found in a supercell of 64 atoms.", "Its harmonic force constants come from moving each atom by ±0.02 Å, in r²SCAN in a supercell of 216 atoms. HSE06's and PBEsol's are those, plus the method's own difference from r²SCAN in 64 atoms. Each supercell has one k-point, away from Γ, and a cutoff of 420 eV. The dipoles' long-range part has VASP's Born charges in PBEsol, and the electronic permittivity in r²SCAN from our DFT code. It's multiplied by 1.01 in HSE06 and 0.92 in PBEsol, as fitted to their distant force constants.", "Its third- and fourth-order constants were fitted to the forces in small, randomly shaken supercells, in r²SCAN and in PBEsol. HSE06 has no fit of its own. It takes r²SCAN's, with the third order multiplied by 0.98, the ratio of the two methods' cubic forces in one shaken supercell.", "The conductivity is the lattice's alone, with three-phonon, four-phonon and natural isotope scattering, and is a mean over directions unless one is named. Relaxation times were summed over a mesh of 29,791 wavevectors, except in the three lowest branches, which our own script summed over 6,000 distinct ones that crowd towards Γ. There the three- and four-phonon rates are interpolated, with the three-phonon ones near Γ calculated on meshes two and four times as fine. For longer waves than were calculated, both are taken to fall as the square of the frequency. What the full solution of the Boltzmann equation adds to the relaxation times' result was taken from a mesh of 9,261 wavevectors, and the tunnelling between branches was added."], "known_error": "This method missed our pass mark against measurements at 300 K. For 11 impurities that give few free carriers, r²SCAN's added thermal resistivity is typically off by a factor of 1.6, either way, where the mark was 1.5. The worst three are off by 2.5 to 3, and the conductivity itself typically by 22%. Of 21 pairs of their samples that differ clearly, 15 are in the right order. A twelfth impurity gave no result. No oxide is in that check. The change in the force constants is cut off beyond the nearest atoms, in every method alike. Against r²SCAN's own forces for a frozen sound wave, on ten dopants, that put the bonds' part of the scattering off by about 10% in the middle of the acoustic band, and by a typical factor of 1.5 (2.7 at worst) at the lowest frequencies tested, either way. Against published calculations of 12 defects, r²SCAN's added resistivity is within 40% for nine. For three shallow dopants it's about two to four times smaller than theirs, which we haven't explained."}, "results": {"r²SCAN": {"mean_conductivity_at_300_K_W_per_m_K": {"pure": 50.4, "1e17 per cm³": 50.3, "1e18 per cm³": 50.0, "1e19 per cm³": 47.6, "1e20 per cm³": 36.2, "1e21 per cm³": 16.6}, "defects_per_cm3_that_lower_it_by": {"a tenth": 2.1e+19, "half": 3.5e+20}, "with_1e20_defects_per_cm3": {"fall_at_300_K_percent": 28, "added_thermal_resistivity_at_300_K_m_K_per_kW": 7.8, "conductivity_at_300_K_with_part_of_the_scattering_W_per_m_K": {"the change of mass alone": 41.6, "the change of the bonds alone": 39.6}, "other_conductivities_W_per_m_K": {"at 200 K": {"pure": 81.8, "with_defects": 51.2}, "at 400 K": {"pure": 36.0, "with_defects": 28.1}, "at 600 K": {"pure": 22.3, "with_defects": 18.9}, "with boundaries that limit free paths to 20 nm, at 300 K": {"pure": 19.7, "with_defects": 16.0}, "with boundaries that limit free paths to 100 nm, at 300 K": {"pure": 32.9, "with_defects": 24.1}, "with boundaries that limit free paths to 1000 nm, at 300 K": {"pure": 44.2, "with_defects": 31.1}}, "below_which_half_of_the_heat_is_carried_by_relaxation_times_at_300_K": {"frequency_THz": {"pure": 6.9}, "free_path_nm": {"pure": 33}}, "mean_scattering_rates_of_phonons_at_300_K_per_ns": {"2 THz": {"by_the_defects": 0.9, "by_their_mass_alone": 0.84, "by_their_bonds_alone": 0.32, "in_the_pure_crystal": 55}, "3 THz": {"by_the_defects": 5.7, "by_their_mass_alone": 7.5, "by_their_bonds_alone": 1.6, "in_the_pure_crystal": 140}, "4 THz": {"by_the_defects": 42, "by_their_mass_alone": 69, "by_their_bonds_alone": 5.2, "in_the_pure_crystal": 300}, "6 THz": {"by_the_defects": 150, "by_their_mass_alone": 120, "by_their_bonds_alone": 36, "in_the_pure_crystal": 330}, "8 THz": {"by_the_defects": 91, "by_their_mass_alone": 32, "by_their_bonds_alone": 110, "in_the_pure_crystal": 370}, "12 THz": {"by_the_defects": 180, "by_their_mass_alone": 20, "by_their_bonds_alone": 180, "in_the_pure_crystal": 540}}}, "lowest_resonance": {"frequency_THz": 5.1}, "the_guest's_neighbours": [{"to": "6 O", "distance_Å": 2.29, "stretching_constant_eV_per_Å2": 7.1}], "Mg's_neighbours_in_the_pure_crystal": [{"to": "6 O", "distance_Å": 2.1, "stretching_constant_eV_per_Å2": 1.4}], "principal_stiffnesses_against_moving_that_atom_alone_eV_per_Å2": {"Sr": [20.5, 20.5, 20.5], "Mg in the pure crystal": [12.3, 12.3, 12.3]}}, "HSE06": {"mean_conductivity_at_300_K_W_per_m_K": {"pure": 51.2, "1e17 per cm³": 51.2, "1e18 per cm³": 50.9, "1e19 per cm³": 48.4, "1e20 per cm³": 36.6, "1e21 per cm³": 16.7}, "defects_per_cm3_that_lower_it_by": {"a tenth": 2.1e+19, "half": 3.4e+20}, "with_1e20_defects_per_cm3": {"fall_at_300_K_percent": 29, "added_thermal_resistivity_at_300_K_m_K_per_kW": 7.8, "conductivity_at_300_K_with_part_of_the_scattering_W_per_m_K": {"the change of mass alone": 42.2, "the change of the bonds alone": 40.2}, "other_conductivities_W_per_m_K": {"at 200 K": {"pure": 83.3, "with_defects": 51.7}, "at 400 K": {"pure": 36.7, "with_defects": 28.4}, "at 600 K": {"pure": 22.6, "with_defects": 19.1}, "with boundaries that limit free paths to 20 nm, at 300 K": {"pure": 19.8, "with_defects": 16.0}, "with boundaries that limit free paths to 100 nm, at 300 K": {"pure": 33.2, "with_defects": 24.0}, "with boundaries that limit free paths to 1000 nm, at 300 K": {"pure": 44.8, "with_defects": 31.2}}, "below_which_half_of_the_heat_is_carried_by_relaxation_times_at_300_K": {"frequency_THz": {"pure": 6.8}, "free_path_nm": {"pure": 34}}, "mean_scattering_rates_of_phonons_at_300_K_per_ns": {"2 THz": {"by_the_defects": 0.85, "by_their_mass_alone": 0.86, "by_their_bonds_alone": 0.25, "in_the_pure_crystal": 53}, "3 THz": {"by_the_defects": 5.6, "by_their_mass_alone": 7.7, "by_their_bonds_alone": 1.3, "in_the_pure_crystal": 130}, "4 THz": {"by_the_defects": 43, "by_their_mass_alone": 72, "by_their_bonds_alone": 4.7, "in_the_pure_crystal": 290}, "6 THz": {"by_the_defects": 140, "by_their_mass_alone": 120, "by_their_bonds_alone": 37, "in_the_pure_crystal": 330}, "8 THz": {"by_the_defects": 97, "by_their_mass_alone": 32, "by_their_bonds_alone": 110, "in_the_pure_crystal": 370}, "12 THz": {"by_the_defects": 190, "by_their_mass_alone": 20, "by_their_bonds_alone": 180, "in_the_pure_crystal": 540}}}, "lowest_resonance": {"frequency_THz": 5.1}, "the_guest's_neighbours": [{"to": "6 O", "distance_Å": 2.27, "stretching_constant_eV_per_Å2": 7.4}], "Mg's_neighbours_in_the_pure_crystal": [{"to": "6 O", "distance_Å": 2.1, "stretching_constant_eV_per_Å2": 1.3}], "principal_stiffnesses_against_moving_that_atom_alone_eV_per_Å2": {"Sr": [20.3, 20.3, 20.3], "Mg in the pure crystal": [12.3, 12.3, 12.3]}}, "PBEsol": {"mean_conductivity_at_300_K_W_per_m_K": {"pure": 50.5, "1e17 per cm³": 50.5, "1e18 per cm³": 50.2, "1e19 per cm³": 47.7, "1e20 per cm³": 36.0, "1e21 per cm³": 16.1}, "defects_per_cm3_that_lower_it_by": {"a tenth": 2.1e+19, "half": 3.3e+20}, "with_1e20_defects_per_cm3": {"fall_at_300_K_percent": 29, "added_thermal_resistivity_at_300_K_m_K_per_kW": 8.0, "conductivity_at_300_K_with_part_of_the_scattering_W_per_m_K": {"the change of mass alone": 41.6, "the change of the bonds alone": 39.5}, "other_conductivities_W_per_m_K": {"at 200 K": {"pure": 81.1, "with_defects": 50.2}, "at 400 K": {"pure": 36.2, "with_defects": 28.0}, "at 600 K": {"pure": 22.3, "with_defects": 18.8}, "with boundaries that limit free paths to 20 nm, at 300 K": {"pure": 20.0, "with_defects": 16.2}, "with boundaries that limit free paths to 100 nm, at 300 K": {"pure": 33.5, "with_defects": 24.3}, "with boundaries that limit free paths to 1000 nm, at 300 K": {"pure": 44.8, "with_defects": 31.2}}, "below_which_half_of_the_heat_is_carried_by_relaxation_times_at_300_K": {"frequency_THz": {"pure": 6.9}, "free_path_nm": {"pure": 30}}, "mean_scattering_rates_of_phonons_at_300_K_per_ns": {"2 THz": {"by_the_defects": 0.94, "by_their_mass_alone": 0.94, "by_their_bonds_alone": 0.27, "in_the_pure_crystal": 55}, "3 THz": {"by_the_defects": 6.3, "by_their_mass_alone": 8.7, "by_their_bonds_alone": 1.4, "in_the_pure_crystal": 150}, "4 THz": {"by_the_defects": 53, "by_their_mass_alone": 86, "by_their_bonds_alone": 4.9, "in_the_pure_crystal": 290}, "6 THz": {"by_the_defects": 130, "by_their_mass_alone": 100, "by_their_bonds_alone": 37, "in_the_pure_crystal": 310}, "8 THz": {"by_the_defects": 93, "by_their_mass_alone": 28, "by_their_bonds_alone": 110, "in_the_pure_crystal": 350}, "12 THz": {"by_the_defects": 190, "by_their_mass_alone": 19, "by_their_bonds_alone": 180, "in_the_pure_crystal": 550}}}, "lowest_resonance": {"frequency_THz": 5.0}, "the_guest's_neighbours": [{"to": "6 O", "distance_Å": 2.27, "stretching_constant_eV_per_Å2": 7.0}], "Mg's_neighbours_in_the_pure_crystal": [{"to": "6 O", "distance_Å": 2.1, "stretching_constant_eV_per_Å2": 1.3}], "principal_stiffnesses_against_moving_that_atom_alone_eV_per_Å2": {"Sr": [19.4, 19.4, 19.4], "Mg in the pure crystal": [11.8, 11.8, 11.8]}}}, "agreement": "At 300 K, 1e20 of these defects per cm³ lower the mean conductivity by 28% in r²SCAN, 29% in HSE06 and 29% in PBEsol. So the methods agree closely on the added resistivity, whose largest value is 1.03 times the smallest. Beside that of the Mg that it replaces, the guest's mean stiffness is 66% higher in r²SCAN, 66% higher in HSE06 and 64% higher in PBEsol. In every method the changes of mass and of the bonds scatter about equally. The lowest resonance is at 5.1 THz in r²SCAN, 5.1 THz in HSE06 and 5.0 THz in PBEsol.", "structure": {"host": {"cell_in_Å": {"r²SCAN": {"a": 4.193}, "HSE06": {"a": 4.197}, "PBEsol": {"a": 4.208}}, "sites_in_r²SCAN": [["Mg", "4a", 0.0, 0.0, 0.0], ["O", "4b", 0.5, 0.5, 0.5]], "starting_structure": "a measured one from the Crystallography Open Database"}, "the_guest's_place_in_r²SCAN_as_fractions_of_the_cell": [0.0, 0.0, 0.0], "nearby_atoms_in_r²SCAN_in_Å_from_the_guest_with_x_along_a_and_y_in_the_plane_of_a_and_b": [["Sr", 0.0, 0.0, 0.0], ["O", 0.0, 0.0, 2.29], ["O", 0.0, 2.29, 0.0], ["O", -2.29, 0.0, 0.0], ["O", 2.29, 0.0, 0.0], ["O", 0.0, -2.29, 0.0], ["O", 0.0, 0.0, -2.29], ["Mg", 2.14, 2.14, 0.0], ["Mg", -2.14, -2.14, 0.0], ["Mg", -2.14, 0.0, -2.14], ["Mg", 0.0, 2.14, -2.14], ["Mg", 2.14, 0.0, 2.14], ["Mg", 0.0, -2.14, 2.14], ["Mg", 2.14, -2.14, 0.0], ["Mg", 0.0, -2.14, -2.14], ["Mg", 2.14, 0.0, -2.14], ["Mg", -2.14, 2.14, 0.0], ["Mg", -2.14, 0.0, 2.14], ["Mg", 0.0, 2.14, 2.14]]}, "notes": {"on all the methods": ["These values are for this defect alone, spread at random, with no clusters or precipitates. The higher concentrations may be far more than the crystal can dissolve.", "Spin–orbit coupling is left out.", "In r²SCAN, the added resistivity at 1e20 per cm³ changes by 0.81% without the finest mesh of wavevectors, by relaxation times, and by 1.3% if the second neighbours' own force constants come from the strain alone.", "The pure crystal's own force constants and scattering rates were calculated once beforehand, in 138 core-hours, which the runs below leave out."]}, "run_times": ["r²SCAN relaxation in VASP, 2 runs (64 to 216 atoms): 406 to 1,091 s each on 32 vCPUs (AMD EPYC).", "r²SCAN relaxation in VASP (64 atoms): 46 s on 16 vCPUs (AMD EPYC).", "r²SCAN force constants in VASP (64 atoms): 601 s on 16 vCPUs (Intel Xeon).", "the change in the force constants, and the supercell's stability, 4 runs: 1 to 2 s each on 4 vCPUs (AMD EPYC, Intel Xeon).", "r²SCAN force constants in VASP (216 atoms): 1,659 s on 32 vCPUs (AMD EPYC).", "the T-matrix, and the Boltzmann equation in phono3py, 3 runs: 293 to 419 s each on 16 vCPUs (AMD EPYC, Intel Xeon).", "the scattering's phase shifts, for any resonances, 3 runs: 72 to 79 s each on 16 vCPUs (AMD EPYC).", "HSE06 relaxation in VASP (64 atoms): 185 s on 16 vCPUs (Intel Xeon).", "HSE06 force constants in VASP (64 atoms): 1,010 s on 16 vCPUs (AMD EPYC).", "PBEsol relaxation in VASP (64 atoms): 58 s on 16 vCPUs (Intel Xeon).", "PBEsol force constants in VASP (64 atoms): 215 s on 16 vCPUs (AMD EPYC)."]}